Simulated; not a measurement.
{"formula": "NbCo2", "space_group": "Fd-3m", "property": "orbital make-up of the electronic states", "method": {"name": "r²SCAN, with Löwdin's projections of the states", "program": "our DFT code", "known_error": "In our tests on 61 crystals, our DFT code and VASP agreed within 0.05 eV on a centre and 1 point on a share nine times in ten, but another choice of orbitals often changes a share by 10 to 60% of itself, and typically moves a centre by 0.1 eV, or by 0.3 for an early metal's d and 0.7 for a metal's p."}, "notes": ["Our DFT code projects the states on free atoms' orbitals, made orthogonal by Löwdin's method, and our own script averages over energy, so counts and shares are approximate.", "A shell's centre is the mean energy of the middle 80% of its filled states, over all its element's atoms, and its marks are the means around their 10% and 90% points. Its count includes its share of the bonds, so a formally empty shell has one too.", "Energies are from the Fermi level, and states are counted down to −12 eV, or −17 for Nb 4d. A shell may have gaps between its marks, so its centre is a mean and needn't be a level. Weight in a distant band can pull a mark far out, and the centre too.", "Densities of states are of both spins, and are converged to about 5%, except beside narrow peaks and in dips. Those at the Fermi level are averaged over about 0.1 eV, so beside a steep edge they take in its tail.", "The rest of the states lies in shells that aren't named, such as most elements' outer s, or in no orbital, as between the atoms. Most metals' empty p shells aren't projected on, so their neighbours' counts and shares take in part of that weight.", "The remaining notes are on the crystal's structure and ground state.", "r²SCAN puts the magnetic metals Cr, Fe and Co too low in energy beside many of their compounds, so one that has been made can seem unstable, most of all where that element is among its competing phases.", "r²SCAN can give a metal moments that are too large, or that the real one lacks, and can choose the wrong order."], "structure": {"origin_choice": 2, "cell": {"a": 6.777}, "sites": [["Nb", "8a", 0.125, 0.125, 0.125], ["Co", "16d", 0.5, 0.5, 0.5]], "relaxed_in": "r²SCAN", "starting_structure": "a measured one from the Crystallography Open Database"}, "values": {"filled_shells": {"Nb 4d": {"electrons_per_atom": 4.4, "centre_eV": -2.31, "lower_mark_eV": -4.9, "upper_mark_eV": -0.3}, "Co 3d": {"electrons_per_atom": 7.7, "centre_eV": -2.66, "lower_mark_eV": -4.5, "upper_mark_eV": -0.8}}, "states_at_the_fermi_level_per_eV_per_atom": 0.69, "mean_states_per_eV_per_atom_in_ranges_from_the_fermi_level": {"−1.5 to 0 eV": 1.09, "−0.3 to 0 eV": 1.19, "0 to 0.3 eV": 0.68, "0 to 1.5 eV": 1.01}, "shares_at_the_fermi_level_percent": {"Co 3d": 58, "Nb 4d": 34, "the rest": 8}, "states_at_the_fermi_level_per_eV_per_atom_of_its_element": {"Nb 4d": 0.7, "Co 3d": 0.6}}, "ground_state": {"method": "r²SCAN", "program": "our DFT code", "energy_above_hull_meV_per_atom": 15, "magnetic_order": "ferromagnetic"}, "notes_on_the_results": {"notes": ["Within 1.5 eV of the Fermi level the density of states, per eV and atom and averaged over about 0.1 eV, is highest (1.72) at −0.45 eV. It stays above half of that from −0.68 to −0.08 eV. Within 1.5 eV of the Fermi level it is lowest (0.63) at +0.10 eV."]}, "run_times": {"this_property": ["Our DFT code, r²SCAN single point with density of states (6 atoms, 9×9×9 k-mesh, 17×17×17 k-mesh for the density of states, spin-polarised): 49 s on 4 vCPUs (AMD EPYC)."]}}